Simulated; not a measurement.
{"formula": "AgMnCrCl6", "space_group": "P-31c", "property": "electric field gradients and quadrupole couplings", "method": {"name": "r²SCAN+U (U = 1.7 eV on Mn and 1 eV on Cr)", "program": "dft", "known_error": "In our tests on 74 crystals, none a known magnet or with a U, 83 quadrupole couplings lay typically 10% from the measured ones, but small ones can be far off, and in four salts with nearly degenerate d orbitals Fe's Mössbauer splittings were mostly 1.6 to 3 times too large."}, "notes": ["The gradients are for atoms at rest. Vzz is the tensor's principal value of largest size. A coupling is the size of eQVzz/h, for the isotope's tabulated quadrupole moment Q (Stone, IAEA, INDC(NDS)-0833, 2021).", "The gradients are those of the magnetic state, whose order, uneven filling of the orbitals or slight distortion can give a site a gradient or an asymmetry that the structure's symmetry forbids. Where it makes a site's atoms differ, the largest is given. An NQR line leaves out the hyperfine field of that order, which would split it.", "The remaining notes are on the crystal's structure and ground state.", "In our tests on five chlorides and bromides, the gap in r²SCAN with a U was up to 1.5 eV too narrow.", "r²SCAN+U can choose the wrong magnetic order, or give one to a crystal that really has none."], "caution": "Some of these results are doubtful; see the notes after them.", "values": {"sites": {"Ag": {"Vzz_1e21_V_per_m2": -1.43, "asymmetry": 0.0}, "Mn": {"Vzz_1e21_V_per_m2": 0.96, "asymmetry": 0.0, "isotope": "55Mn", "quadrupole_coupling_size_MHz": 7.67, "highest_NQR_line_MHz": 2.3}, "Cr": {"Vzz_1e21_V_per_m2": 0.018, "asymmetry": 0.0, "isotope": "53Cr", "quadrupole_coupling_size_MHz": 0.065, "highest_NQR_line_MHz": 0.033}, "Cl": {"Vzz_1e21_V_per_m2": -11.4, "asymmetry": 0.86, "Vzz_axis": "at 87° to its shortest bond (to Cr)", "isotope": "35Cl", "quadrupole_coupling_size_MHz": 22.6, "highest_NQR_line_MHz": 12.6}}}, "structure": {"cell": {"a": 6.308, "c": 11.823}, "sites": [["Ag", "2b", 0, 0, 0], ["Mn", "2c", "1/3", "2/3", 0.25], ["Cr", "2d", "2/3", "1/3", 0.25], ["Cl", "12i", 0.0202, 0.3669, 0.6343]], "relaxed_in": "r²SCAN+U (U = 1.7 eV on Mn and 1 eV on Cr)", "starting_structure": "a calculated one from the Alexandria database"}, "ground_state": {"method": "r²SCAN+U", "program": "dft", "energy_above_hull_meV_per_atom": 9, "magnetic_order": "ferromagnetic", "kind_of_order_is_decided_in_this_method": false}, "notes_on_the_results": {"notes": ["By Löwdin's projections, Cl's p orbital along the axis of Vzz holds 1.95 electrons, and the two across it 1.79 each on average. These counts move charge from anions to cations, so they compare only between sites with like neighbours, and to about 0.03 electron. In our tests an imbalance of under 0.2 electron followed the gradient poorly.", "Where the asymmetry is near 1, Vzz's sign and axis say little.", "The remaining notes are on the crystal's structure and ground state.", "The magnetic order is undecided, since the lowest states are too close to rank with confidence.", "The gap depends on the order: in r²SCAN+U and on the same k-points, another state, with opposed spins and no net moment, has a gap that is 0.16 eV wider."]}, "run_times": {"this_property": ["r²SCAN+U single point with electric field gradients (18 atoms, 192 k-points, spin-polarised): 41 s on 16 vCPUs (Intel Xeon).", "r²SCAN+U single point (18 atoms, 192 k-points, spin-polarised): 55 s on 16 vCPUs (Intel Xeon).", "Together these used 26 vCPU-minutes."]}}